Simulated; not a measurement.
{"material": "amorphous SiO₂/largely crystalline HfO₂ with an oxide layer of 50% Sc and 50% Ta, at 10.9×10¹⁴ cations/cm²", "family": "thinner and thicker dipole layers between amorphous silica and largely crystalline hafnia", "design": {"dopant": "Ta", "codopant": "Sc", "share": 50, "cations": 12}, "added_cations_1e14_per_cm2": {"Sc": 5.44, "Ta": 5.44}, "method": "Learned potentials made this structure. NEP89 quenched the two films, and PET-MAD relaxed them, and then, with every mass set to 25 u, melted the middle of the stack at 5000 K, held it at 3200 K for 4.5 ps, cooled it to 1400 K in 9 ps and then to 100 K, and relaxed it. r²SCAN at 500 eV (PAW, Γ point, dipole correction) then relaxed it for up to 12 steps, towards 0.12 eV/Å. Atoms tagged 0 stayed where the potentials put them, and those tagged 2 moved as one body. The undoped stacks' and crystalline oxides' values were calculated beforehand in the DFT code, with the same PAW files. A threshold shift is the vacuum step of a blank, which is the same stack with a layer of HfO₂, less this stack's. The blank's layer has as many cations as this one. What HSE06 adds to the blank is taken from a blank with eight. No cell was tested for whether bonds still join the silica to the hafnia.", "check_against_measurements": "At this dose the method failed its check. With La, Al and Y, mean shifts from the blank were 0.37 V off, where predicting no shift gives 0.29, though the three came out in the measured order. From the stack with no layer, which wasn't the check's zero, they were 0.20 V off. The measured values were interpolated or scaled from other doses, and the other elements and quantities are unchecked at this one. Measured with Sc alone, in other stacks: −0.05 V for a whole film of its oxide, with fixed charge taken out (Adachi et al., ECS Transactions 11(4), 157, 2007). Measured with Ta alone, in other stacks: about +0.1 V from a cap of unknown dose (Sato et al., VLSI Symposium 2008).", "limits": "There is no silicon channel, gate metal or fixed charge, and the layer was put at the interface by hand. The potentials have no explicit long-range electrostatics. PET-MAD's energies favour large dipoles more than r²SCAN's do, so it probably exaggerates differences between layers. The slab's free faces can set its gap. The melt's height is fixed by an assumed volume for each oxide, which the added thickness mostly repeats.", "note": "This is one small glass. Its step scatters from glass to glass by 0.6 to 1.2 V, depending on the layer, so only the mean of many is a prediction. A state's shares are as the DFT code divides it among the atoms, and another division would give other shares.", "zero_of_the_shifts": "The blank only adds HfO₂ to HfO₂, which should shift nothing, yet its vacuum step lies 0.41 ± 0.05 V from that of the stack with no layer, for an unknown cause. So the zero of these shifts is unsure by about that much, and those from the blank were mostly more negative than the measured ones. This layer's mean shift is negative from the blank and positive from the stack with no layer, so the calculation doesn't show which way it moves a threshold.", "threshold_shift_of_all_cells_V": {"mean": -0.111, "standard_error": 0.075, "cells": 128, "mean_from_the_stack_with_no_layer": 0.299}, "r2SCAN": {"vacuum_step_hafnia_less_silica_eV": -1.293, "slab_gap_eV": 3.504, "highest_filled_state_shares": {"Si": 0.02, "O": 0.93, "Hf": 0.0, "Sc": 0.04, "Ta": 0.01}, "lowest_empty_state_shares": {"Si": 0.0, "O": 0.34, "Hf": 0.09, "Sc": 0.01, "Ta": 0.55}, "threshold_shift_V": -0.46, "largest_force_left_eV_per_angstrom": 0.102, "dopants": {"Sc": {"effective_coordination_number": 4.31, "oxygen_bond_angstrom": 2.049, "share_of_its_oxygens_on_Si": 0.13, "share_of_its_oxygens_on_Hf": 0.57}, "Ta": {"effective_coordination_number": 5.77, "oxygen_bond_angstrom": 1.988, "share_of_its_oxygens_on_Si": 0.03, "share_of_its_oxygens_on_Hf": 0.69}}, "Si_O_Si_bridges": 46, "oxygens_on_one_Si": 4, "O_O_bonds": 0}, "structure_from_the_learned_potentials": {"cell_angstrom": [10.5, 10.5, 31.0], "elements": "Si O O O O O O O O O Si O Si O O Si Si Si O O O O Si O O O O O Si O O Si O O O Si Si O O O O O O O O Si O Si O O Si Si Si O Si Si Si Si O O Si O O Si O O O Si O O Si O O O Hf Hf Hf O O Hf Hf O O O O Hf O O O Hf O O Hf O O O Hf O O Hf Hf Hf O Hf O O O O Hf O Hf O O O Hf Hf O O O O Hf O Hf O Hf O O O O Hf O O O O O O O Hf O O O O Hf Hf Sc O O Sc Ta O Ta O O O O Ta O O O Ta O O O O O Ta Ta O O O O Sc O Sc O O Sc Sc O O", "tags": "101111111000101100001001001001001111110001001000101111111000110011000111211211111111222211121212121221211221222221112122212122121222112111211222111111111111111111111111111111111111", "positions_angstrom": [[6.636, 4.2, 11.696], [1.604, 3.578, 8.807], [9.065, 1.639, 9.707], [10.465, 9.292, 12.473], [7.656, 5.362, 12.203], [8.096, 9.792, 10.177], [7.186, 10.142, 12.842], [5.988, 4.642, 10.269], [5.585, 9.474, 10.769], [5.848, 6.997, 9.17], [1.526, 3.075, 7.274], [8.261, 9.441, 5.542], [9.094, 2.412, 11.111], [1.726, 1.472, 7.208], [6.342, 4.471, 16.426], [0.433, 7.93, 11.782], [8.939, 3.014, 6.189], [4.393, 4.19, 7.216], [9.164, 0.213, 7.666], [5.529, 4.785, 6.157], [3.728, 0.773, 10.835], [5.599, 0.946, 6.371], [9.341, 0.075, 6.048], [9.784, 6.84, 12.089], [7.541, 5.536, 7.727], [2.897, 3.779, 6.61], [2.034, 2.734, 11.186], [0.413, 10.182, 5.786], [8.28, 0.438, 8.986], [1.867, 7.343, 12.263], [4.138, 5.215, 8.448], [7.196, 8.347, 6.175], [1.564, 5.316, 10.688], [7.307, 7.876, 11.99], [1.252, 0.334, 10.235], [0.047, 0.299, 13.06], [1.542, 9.35, 9.617], [5.419, 4.072, 12.7], [1.435, 9.415, 8.026], [3.192, 10.084, 6.138], [8.231, 4.339, 5.485], [10.105, 3.645, 10.793], [5.116, 2.912, 7.911], [6.744, 0.899, 8.701], [8.378, 6.672, 9.911], [7.1, 5.345, 6.167], [7.702, 2.66, 7.212], [7.386, 6.855, 8.671], [3.042, 8.916, 10.076], [7.171, 6.848, 5.487], [1.164, 3.803, 10.346], [4.946, 5.769, 9.728], [2.202, 1.143, 11.307], [7.592, 2.9, 11.509], [4.279, 9.969, 9.987], [8.301, 6.658, 11.521], [7.068, 9.429, 11.413], [1.708, 10.411, 6.77], [7.702, 8.119, 7.704], [9.097, 1.572, 5.397], [4.193, 4.398, 13.724], [2.925, 4.974, 12.887], [4.488, 10.1, 8.367], [6.295, 1.896, 7.509], [0.518, 8.251, 10.184], [9.616, 1.433, 12.294], [5.653, 8.899, 6.192], [4.717, 10.113, 6.758], [10.487, 3.394, 6.7], [1.617, 0.738, 12.785], [2.606, 6.006, 11.711], [3.983, 6.308, 10.896], [4.772, 6.032, 25.603], [1.222, 6.22, 21.918], [7.311, 7.86, 17.689], [6.211, 9.535, 24.076], [0.137, 2.608, 19.906], [3.931, 2.493, 21.717], [9.664, 4.495, 20.003], [8.079, 0.82, 21.57], [2.834, 7.788, 21.528], [4.27, 0.834, 19.895], [6.566, 2.5, 21.885], [6.581, 6.046, 21.922], [2.33, 6.034, 25.552], [0.96, 2.534, 24.071], [10.022, 9.534, 25.603], [5.096, 0.785, 23.785], [6.892, 7.849, 19.903], [9.893, 9.736, 16.439], [5.663, 9.338, 18.117], [10.345, 7.784, 23.788], [5.443, 2.511, 20.153], [5.097, 7.783, 23.79], [4.265, 4.238, 19.891], [10.346, 4.285, 23.787], [5.352, 9.523, 20.204], [2.33, 2.534, 25.544], [9.155, 9.585, 21.66], [8.876, 4.282, 25.18], [6.213, 2.534, 24.081], [8.113, 4.316, 21.53], [10.022, 6.033, 25.603], [5.386, 6.017, 20.265], [3.84, 9.585, 21.706], [5.096, 4.282, 23.789], [2.372, 0.781, 23.589], [8.951, 2.717, 18.43], [0.961, 6.034, 24.077], [2.33, 9.537, 25.549], [3.624, 4.281, 25.177], [7.581, 2.536, 25.559], [7.624, 4.279, 23.596], [3.957, 0.898, 16.636], [2.875, 4.198, 21.574], [8.043, 7.812, 21.526], [7.624, 0.789, 23.596], [1.328, 2.535, 21.781], [7.623, 7.783, 23.595], [4.771, 9.533, 25.6], [3.624, 0.782, 25.174], [9.13, 2.555, 21.587], [6.21, 6.032, 24.079], [6.561, 9.52, 21.929], [3.625, 7.782, 25.178], [7.581, 9.537, 25.549], [6.315, 2.216, 18.108], [2.374, 4.285, 23.59], [1.262, 9.532, 21.883], [8.875, 7.783, 25.179], [10.024, 2.532, 25.6], [10.345, 0.783, 23.785], [9.123, 6.069, 21.737], [1.617, 4.583, 20.102], [4.771, 2.531, 25.603], [3.838, 5.974, 21.76], [8.218, 8.501, 15.725], [2.77, 0.81, 21.461], [7.581, 6.035, 25.551], [1.468, 0.638, 19.902], [6.868, 0.686, 19.972], [2.373, 7.783, 23.594], [0.961, 9.534, 24.075], [8.876, 0.783, 25.179], [7.577, 0.814, 14.493], [3.216, 6.438, 17.566], [8.396, 9.609, 18.112], [2.194, 0.914, 17.815], [4.871, 5.692, 16.592], [1.628, 7.881, 19.943], [1.88, 7.941, 17.558], [4.593, 5.684, 14.686], [0.812, 6.192, 18.333], [9.819, 0.184, 14.486], [5.85, 7.518, 16.152], [7.938, 1.128, 18.229], [5.839, 9.968, 15.188], [6.86, 4.279, 19.948], [8.422, 6.254, 17.804], [4.51, 9.574, 16.581], [3.881, 3.116, 14.585], [8.275, 0.885, 16.427], [4.346, 7.748, 20.104], [3.228, 8.402, 15.96], [5.863, 6.132, 18.284], [0.149, 9.543, 20.215], [0.208, 6.131, 20.232], [0.739, 0.629, 16.685], [1.447, 2.785, 18.366], [0.664, 8.145, 16.17], [0.392, 9.213, 18.351], [7.605, 4.522, 17.994], [9.506, 0.738, 19.835], [2.298, 4.64, 18.19], [9.656, 7.792, 20.129], [6.579, 2.309, 14.762], [5.136, 2.596, 16.022], [6.771, 8.352, 14.502], [3.894, 4.079, 17.072], [2.977, 9.474, 18.108]]}, "structure_after_r2SCAN": {"cell_angstrom": [10.5, 10.5, 31.0], "elements": "Si O O O O O O O O O Si O Si O O Si Si Si O O O O Si O O O O O Si O O Si O O O Si Si O O O O O O O O Si O Si O O Si Si Si O Si Si Si Si O O Si O O Si O O O Si O O Si O O O Hf Hf Hf O O Hf Hf O O O O Hf O O O Hf O O Hf O O O Hf O O Hf Hf Hf O Hf O O O O Hf O Hf O O O Hf Hf O O O O Hf O Hf O Hf O O O O Hf O O O O O O O Hf O O O O Hf Hf Sc O O Sc Ta O Ta O O O O Ta O O O Ta O O O O O Ta Ta O O O O Sc O Sc O O Sc Sc O O", "tags": "101111111000101100001001001001001111110001001000101111111000110011000111211211111111222211121212121221211221222221112122212122121222112111211222111111111111111111111111111111111111", "positions_angstrom": [[6.711, 4.224, 11.663], [1.604, 3.578, 8.807], [9.066, 1.665, 9.67], [10.551, 9.311, 12.45], [7.701, 5.416, 12.148], [8.181, 9.779, 10.138], [7.423, 10.312, 12.767], [6.064, 4.624, 10.215], [5.697, 9.453, 10.784], [5.848, 6.997, 9.17], [1.526, 3.075, 7.274], [8.261, 9.441, 5.542], [9.175, 2.439, 11.061], [1.726, 1.472, 7.208], [7.058, 4.901, 16.255], [0.535, 7.934, 11.782], [8.939, 3.014, 6.189], [4.393, 4.19, 7.216], [9.164, 0.213, 7.666], [5.529, 4.785, 6.157], [3.885, 0.777, 10.789], [5.599, 0.946, 6.371], [9.341, 0.075, 6.048], [9.883, 6.839, 12.072], [7.541, 5.536, 7.727], [2.897, 3.779, 6.61], [2.174, 2.738, 11.148], [0.413, 10.182, 5.786], [8.28, 0.438, 8.986], [1.961, 7.37, 12.292], [4.138, 5.215, 8.448], [7.196, 8.347, 6.175], [1.69, 5.286, 10.796], [7.494, 7.982, 12.063], [1.386, 0.346, 10.192], [0.252, 0.342, 12.945], [1.639, 9.34, 9.606], [5.471, 4.106, 12.635], [1.435, 9.415, 8.026], [3.192, 10.084, 6.138], [8.231, 4.339, 5.485], [10.2, 3.657, 10.778], [5.116, 2.912, 7.911], [6.744, 0.899, 8.701], [8.397, 6.736, 9.907], [7.1, 5.345, 6.167], [7.702, 2.66, 7.212], [7.386, 6.855, 8.671], [3.134, 8.9, 10.085], [7.171, 6.848, 5.487], [1.262, 3.81, 10.362], [4.981, 5.742, 9.724], [2.368, 1.152, 11.232], [7.695, 2.933, 11.52], [4.386, 9.937, 9.987], [8.385, 6.708, 11.519], [7.193, 9.493, 11.411], [1.708, 10.411, 6.77], [7.702, 8.119, 7.704], [9.097, 1.572, 5.397], [4.448, 4.592, 13.807], [3.089, 5.122, 13.071], [4.488, 10.1, 8.367], [6.295, 1.896, 7.509], [0.621, 8.241, 10.187], [9.759, 1.451, 12.212], [5.653, 8.899, 6.192], [4.717, 10.113, 6.758], [10.487, 3.394, 6.7], [1.82, 0.715, 12.702], [2.724, 6.02, 11.8], [4.071, 6.283, 10.93], [5.767, 6.53, 25.49], [2.183, 6.637, 21.827], [7.998, 8.264, 17.555], [7.206, 10.033, 23.963], [0.938, 2.925, 19.821], [4.823, 2.972, 21.647], [10.714, 4.89, 19.958], [8.959, 1.242, 21.434], [3.747, 8.254, 21.412], [5.138, 1.304, 19.813], [7.512, 2.974, 21.784], [7.563, 6.55, 21.821], [3.325, 6.532, 25.438], [1.955, 3.032, 23.958], [11.017, 10.031, 25.489], [6.091, 1.282, 23.672], [7.746, 8.305, 19.786], [10.5, 10.126, 16.326], [6.406, 9.771, 18.017], [11.34, 8.282, 23.675], [6.321, 2.979, 20.106], [6.092, 8.281, 23.676], [5.282, 4.71, 19.928], [11.341, 4.782, 23.674], [6.217, 9.992, 20.103], [3.325, 3.032, 25.431], [10.09, 10.033, 21.585], [9.871, 4.78, 25.067], [7.208, 3.031, 23.968], [9.085, 4.775, 21.401], [11.017, 6.531, 25.489], [6.298, 6.499, 20.193], [4.75, 10.063, 21.6], [6.091, 4.78, 23.675], [3.367, 1.279, 23.476], [9.701, 3.156, 18.333], [1.956, 6.532, 23.963], [3.325, 10.035, 25.436], [4.619, 4.779, 25.064], [8.576, 3.034, 25.445], [8.619, 4.777, 23.482], [4.601, 1.307, 16.622], [3.785, 4.728, 21.406], [8.945, 8.267, 21.389], [8.619, 1.287, 23.483], [2.256, 3.095, 21.582], [8.618, 8.281, 23.482], [5.766, 10.031, 25.487], [4.619, 1.28, 25.061], [10.038, 2.968, 21.484], [7.205, 6.53, 23.965], [7.501, 10.003, 21.81], [4.62, 8.28, 25.065], [8.576, 10.035, 25.436], [7.048, 2.728, 18.036], [3.369, 4.783, 23.477], [2.196, 10.016, 21.779], [9.87, 8.281, 25.066], [11.019, 3.03, 25.487], [11.34, 1.281, 23.671], [10.09, 6.545, 21.587], [2.736, 5.356, 19.818], [5.766, 3.029, 25.49], [4.797, 6.479, 21.705], [8.812, 8.822, 15.659], [3.683, 1.303, 21.33], [8.576, 6.532, 25.438], [2.303, 1.11, 19.809], [7.703, 1.149, 19.852], [3.368, 8.281, 23.481], [1.956, 10.032, 23.962], [9.871, 1.281, 25.066], [7.985, 1.216, 14.331], [3.868, 6.881, 17.279], [9.116, 10.071, 17.941], [2.738, 1.266, 17.651], [5.578, 6.088, 16.476], [2.444, 8.338, 19.88], [2.564, 8.389, 17.341], [5.063, 5.897, 14.614], [1.495, 6.751, 18.154], [10.152, 0.384, 14.413], [6.411, 7.926, 16.032], [8.67, 1.597, 18.072], [6.505, 10.396, 15.172], [7.825, 4.787, 19.849], [9.13, 6.675, 17.666], [5.16, 9.999, 16.533], [4.196, 3.408, 14.814], [8.761, 1.425, 16.255], [5.21, 8.214, 19.989], [3.827, 8.94, 15.782], [6.588, 6.571, 18.166], [1.038, 9.962, 20.138], [1.131, 6.608, 20.132], [1.247, 1.132, 16.504], [2.175, 3.22, 18.26], [1.272, 8.592, 16.013], [1.226, 9.75, 18.223], [8.326, 4.938, 17.827], [10.327, 1.12, 19.711], [2.851, 5.108, 17.851], [10.497, 8.263, 19.973], [6.963, 2.695, 14.583], [5.726, 2.996, 16.047], [7.351, 8.74, 14.42], [4.672, 4.522, 17.168], [3.721, 9.849, 18.02]]}, "run_times": ["melt and quench of 2 cells with the learned potential PET-MAD, 64 runs (180 atoms): 2,666 to 7,675 s each on 4 vCPUs (AMD EPYC, Intel Xeon).", "r²SCAN relaxation, 128 runs (180 atoms): 144 to 955 s each on 16 vCPUs (AMD EPYC, Intel Xeon).", "HSE06 single point, 4 runs (180 atoms): 532 to 933 s each on 16 vCPUs (AMD EPYC)."]}